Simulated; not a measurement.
{"formula": "La3Y7", "space_group": "C2/m", "property": "plasma frequency and Fermi velocity", "method": {"name": "r²SCAN", "program": "The DFT code and BoltzTraP2 26.3.1", "known_error": "In our tests on 28 metals, its plasma frequencies missed the measured ones by 13% in the median and were mostly too high, most of all in the magnets Fe and FeSn, at 1.7 and 2.6 times the measured."}, "notes": ["BoltzTraP2 interpolated the bands from 523 irreducible k-points. The sums over the Fermi surface are at 300 K, without spin–orbit coupling. The plasma frequency is Drude's, unscreened. All electrons are taken to have one mean free path λ, which isn't calculated. Correlations that make electrons heavier are left out.", "These are the figures of the magnetic order that is given, and can change much with that order."], "caution": "The crystal's structure or ground state is in some doubt; see the notes after the results.", "structure": {"cell": {"a": 17.173, "b": 5.776, "c": 7.126, "beta": 101.89}, "sites": [["La", "2a", 0, 0, 0], ["La", "4i", 0.216, 0, 0.8498], ["Y", "2c", 0, 0, 0.5], ["Y", "4i", 0.2076, 0, 0.3591], ["Y", "4i", 0.3961, 0, 0.2069], ["Y", "4i", 0.407, 0, 0.697]], "relaxed_in": "r²SCAN", "starting_structure": "a calculated one from the Alexandria database"}, "values": {"plasma_frequency_eV": 1.85, "rms_fermi_velocity_1e5_m_per_s": 1.99, "resistivity_times_mean_free_path_1e-16_ohm_m2": 30.5, "lowest_plasma_frequency_eV": 1.3, "highest_plasma_frequency_eV": 2.15, "resistivity_times_mean_free_path_along_best_axis_1e-16_ohm_m2": 21.6, "resistivity_times_mean_free_path_along_worst_axis_1e-16_ohm_m2": 55.0}, "ground_state": {"method": "r²SCAN", "program": "dft", "energy_above_hull_meV_per_atom": 59, "magnetic_order": "antiferromagnetic"}, "notes_on_the_results": {"notes": ["The plasma frequency is 2.15 eV along b, 1.97 at 11° from a and 1.30 at 11° from the normal to the ab plane, with a root mean square of 1.85. On their own k-mesh, these sums have 1.14 states per eV and atom at the Fermi level.", "The resistivity times λ is 21.6 × 10⁻¹⁶ Ω m² along b, 29.5 at 15° from a and 55.0 at 15° from the normal to the ab plane, with a harmonic mean of 30.5.", "The remaining notes are on the crystal's structure and ground state.", "DFT often gives a metal weak moments that the real one lacks, so this one's may not be real."]}, "run_times": {"this_property": ["r²SCAN single point with band energies, 5 runs (10 atoms, 288 k-points, spin-polarised): from 2.3 min (bands at 69 k-points) to 3.9 min (bands at 320 k-points) on 16 vCPUs (AMD EPYC), summing to 14 min.", "BoltzTraP2, band interpolation and Boltzmann transport, 3 runs (10 atoms, 20 bands): from 5 s (69 irreducible k-points) to 6 s (523 irreducible k-points) on 4 vCPUs (AMD EPYC), summing to 16 s.", "Together these used 3.8 vCPU-hours."]}}